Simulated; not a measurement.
{"formula": "NbCoP2", "space_group": "Pnma", "property": "orbital make-up of the electronic states", "method": {"name": "r²SCAN, with Löwdin's projections of the states", "program": "our DFT code", "known_error": "In our tests on 61 crystals, our DFT code and VASP agreed within 0.05 eV on a centre and 1 point on a share nine times in ten, but another choice of orbitals often changes a share by 10 to 60% of itself, and typically moves a centre by 0.1 eV, or by 0.3 for an early metal's d and 0.7 for a metal's p."}, "notes": ["Our DFT code projects the states on free atoms' orbitals, made orthogonal by Löwdin's method, and our own script averages over energy, so counts and shares are approximate.", "A shell's centre is the mean energy of the middle 80% of its filled states, over all its element's atoms, and its marks are the means around their 10% and 90% points. Its count includes its share of the bonds, so a formally empty shell has one too.", "Energies are from the Fermi level, and states are counted down to −12 eV, or −17 for Nb 4d and P 3p. A shell may have gaps between its marks, so its centre is a mean and needn't be a level. Weight in a distant band can pull a mark far out, and the centre too.", "Densities of states are of both spins, and are converged to about 5%, except beside narrow peaks and in dips. Those at the Fermi level are averaged over about 0.1 eV, so beside a steep edge they take in its tail.", "The rest of the states lies in shells that aren't named, such as most elements' outer s, or in no orbital, as between the atoms. Most metals' empty p shells aren't projected on, so their neighbours' counts and shares take in part of that weight.", "The remaining notes are on the crystal's structure and ground state.", "r²SCAN puts the magnetic metals Cr, Fe and Co too low in energy beside many of their compounds, so one that has been made can seem unstable, most of all where that element is among its competing phases."], "structure": {"cell": {"a": 5.338, "b": 3.33, "c": 12.135}, "sites": [["Nb", "4c", 0.008, 0.25, 0.1719], ["Co", "4c", 0.0086, 0.25, 0.4146], ["P", "4c", 0.1367, 0.25, 0.6864], ["P", "4c", 0.2042, 0.25, 0.9629]], "relaxed_in": "r²SCAN", "starting_structure": "a calculated one from the Open Quantum Materials Database"}, "values": {"filled_shells": {"Nb 4d": {"electrons_per_atom": 4.4, "centre_eV": -3.1, "lower_mark_eV": -8.5, "upper_mark_eV": -0.4}, "Co 3d": {"electrons_per_atom": 8.0, "centre_eV": -2.11, "lower_mark_eV": -4.6, "upper_mark_eV": -0.5}, "P 3p": {"electrons_per_atom": 3.5, "centre_eV": -4.37, "lower_mark_eV": -7.0, "upper_mark_eV": -1.8}}, "states_at_the_fermi_level_per_eV_per_atom": 0.47, "mean_states_per_eV_per_atom_in_ranges_from_the_fermi_level": {"−1.5 to 0 eV": 0.78, "−0.3 to 0 eV": 0.72, "0 to 0.3 eV": 0.36, "0 to 1.5 eV": 0.33}, "shares_at_the_fermi_level_percent": {"Co 3d": 45, "Nb 4d": 32, "P 3p": 18, "the rest": 6}, "states_at_the_fermi_level_per_eV_per_atom_of_its_element": {"Nb 4d": 0.6, "Co 3d": 0.84, "P 3p": 0.17}}, "ground_state": {"method": "r²SCAN", "program": "our DFT code", "energy_above_hull_meV_per_atom": 30, "magnetic_order": "none"}, "notes_on_the_results": {"notes": ["Within 1.5 eV of the Fermi level the density of states, per eV and atom and averaged over about 0.1 eV, is highest (1.32) at −1.15 eV. It stays above half of that from −1.33 to −0.93 eV. Within 1.5 eV of the Fermi level it is lowest (0.23) at +0.80 eV."]}, "run_times": {"this_property": ["Our DFT code, r²SCAN single point with density of states (16 atoms, 231 k-points, 1,440-point k-mesh for the density of states): 40 s on 16 vCPUs (AMD EPYC)."]}}